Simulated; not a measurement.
{"formula": "Y5Mo2O12", "space_group": "C2/m", "property": "Bader charges", "method": {"name": "r²SCAN+U (U = 2.7 eV on Mo), with Bader's analysis of the density", "program": "our DFT code", "known_error": "In our tests on over 100 crystals, our DFT code's and VASP's mean charges of an element differed by 0.01 e in the median, and by about 0.3 e at most, in perchlorates, where our DFT code's match a calculation with all the electrons."}, "notes": ["Sites are numbered by element in the order of the structure's list, and are given only where an element's atoms differ by 0.05 e or more.", "A Bader charge is not an oxidation state: in a salt it's usually smaller, and in an alloy it also counts how the atoms share the space.", "Our own script averages the atoms' charges, and gives any maximum of the density on a bond between two like atoms of a non-metal or metalloid to those atoms.", "The remaining notes are on the crystal's structure and ground state.", "r²SCAN+U can choose the wrong magnetic order, or give one to a crystal that really has none."], "caution": "The crystal's structure or ground state is in some doubt; see the notes after the results.", "values": {"mean_charges_e": {"Y": 2.25, "Mo": 2.39, "O": -1.34}, "charges_of_unlike_sites_e": {"Y1": 2.28, "Y2": 2.23, "Y3": 2.26, "O1": -1.2, "O2": -1.32, "O3": -1.45, "O4": -1.29}, "mean_basin_volumes_Å3": {"Y": 12.6, "Mo": 9.4, "O": 14.1}}, "structure": {"cell": {"a": 12.273, "b": 5.713, "c": 7.51, "beta": 108.03}, "sites": [["Y", "2a", 0, 0, 0], ["Y", "4i", 0.3056, 0, 0.1397], ["Y", "4i", 0.3148, 0, 0.6776], ["Mo", "4h", 0, 0.2171, 0.5], ["O", "4i", 0.0004, 0, 0.2953], ["O", "4i", 0.4993, 0, 0.3188], ["O", "8j", 0.1549, 0.2521, 0.0752], ["O", "8j", 0.1632, 0.2552, 0.5823]], "relaxed_in": "r²SCAN+U (U = 2.7 eV on Mo)", "starting_structure": "a measured one from the Crystallography Open Database"}, "ground_state": {"method": "r²SCAN+U", "program": "our DFT code", "energy_above_hull_meV_per_atom": 0, "magnetic_order": "ferromagnetic", "kind_of_order_is_decided_in_this_method": false}, "notes_on_the_results": {"notes": ["The remaining notes are on the crystal's structure and ground state.", "The magnetic order is undecided, since the lowest states are too close to rank with confidence.", "The gap depends on the order: in r²SCAN+U and on the same k-points, another state, with opposed spins and no net moment, has a gap that is 0.05 eV wider.", "Where a spin is spread over several atoms, as here, the gap in r²SCAN+U was mostly from a tenth to nearly all of HSE06's in our tests."]}, "run_times": {"this_property": ["Our DFT code, r²SCAN+U single point with Bader charges (19 atoms, 200 k-points, spin-polarised): 50 s on 16 vCPUs (AMD EPYC)."]}}